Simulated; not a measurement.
{"formula": "Ti4C3N", "space_group": "R-3m", "property": "phonon spectrum", "method": {"name": "harmonic phonons by finite displacements in r²SCAN", "program": "The DFT code for the forces and phonopy 4.13 for the interpolation, with our own scripts for the force constants and sums", "known_error": "In our tests on crystals that r²SCAN makes metals without moments, the entropy at 298 K was typically 2% from the measured one and at worst 13% too low (13 crystals), the highest optical frequency at Γ, without any longitudinal shift, typically 4% and at worst 14% (14), and the zone's boundary wasn't tested."}, "notes": ["The force constants are from frozen waves at 8 distinct wavevectors, on a superlattice that is at least 12 Å across.", "The electrons are smeared by 0.15 eV, which weakens any anomaly that comes from the Fermi surface.", "The sums over the modes are given whether or not the crystal survives to each temperature, and leave out anharmonicity, thermal expansion and the electrons' part.", "The k-points can move a metal's low modes far: in our tests a denser mesh raised one by half in one metal, and made a large imaginary one real in another.", "An instability that the Fermi surface causes between the calculated wavevectors could be missed, as could a weak one to a uniform strain.", "The Debye temperature is that of a Debye spectrum with the same mean frequency, and can lie far from the usual one, which rests on the sound waves.", "The dispersion's lines are in the reciprocal axes of the conventional cell, and run from Γ up to the wave that doubles the primitive cell. A point with * is interpolated, which is least sure for the lowest branches, and can make a real mode imaginary.", "Wavevectors q are in the reciprocal axes of the conventional cell."], "structure": {"cell": {"a": 3.044, "c": 29.805}, "sites": [["Ti", "6c", 0, 0, 0.1241], ["Ti", "6c", 0, 0, 0.3746], ["C", "3a", 0, 0, 0], ["C", "6c", 0, 0, 0.2487], ["N", "3b", 0, 0, 0.5]], "relaxed_in": "r²SCAN", "starting_structure": "a calculated one from the Materials Project"}, "values": {"has_imaginary_modes": false, "highest_frequency_cm-1": 744, "optical_frequencies_at_gamma_cm-1": [157, 157, 183, 183, 250, 250, 293, 303, 425, 425, 463, 518, 566, 566, 583, 583, 585, 596, 596, 647, 738], "frequencies_at_zone_boundary_cm-1": {"q = (0, 0, 3/2)": [98, 98, 105, 105, 165, 167, 205, 205, 246, 246, 401, 422, 422, 433, 528, 557, 579, 579, 579, 579, 595, 595, 699, 727], "q = (0, 1/2, 1)": [227, 237, 250, 277, 284, 298, 298, 304, 350, 378, 379, 459, 464, 515, 534, 573, 584, 593, 595, 608, 608, 651, 682, 744], "q = (1/2, 0, 1/2)": [229, 241, 246, 269, 282, 303, 303, 304, 335, 359, 433, 438, 460, 517, 540, 570, 579, 582, 594, 605, 614, 644, 709, 735]}, "dispersion_cm-1": {"(ζ, 0, 0)": {"ζ = 0": [0, 0, 0, 157, 157, 183, 183, 250, 250, 293, 303, 425, 425, 463, 518, 566, 566, 583, 583, 585, 596, 596, 647, 738], "ζ = 3/8*": [210, 218, 231, 266, 266, 274, 292, 322, 349, 354, 371, 426, 452, 501, 519, 575, 585, 585, 595, 599, 620, 660, 679, 717], "ζ = 3/4": [164, 176, 208, 213, 223, 265, 275, 283, 294, 301, 380, 403, 438, 489, 499, 566, 568, 583, 590, 605, 630, 656, 666, 697], "ζ = 9/8*": [113, 119, 140, 154, 172, 212, 217, 249, 254, 267, 375, 427, 434, 448, 511, 557, 568, 582, 589, 591, 602, 605, 683, 718], "ζ = 3/2": [227, 237, 250, 277, 284, 298, 298, 304, 350, 378, 379, 459, 464, 515, 534, 573, 584, 593, 595, 608, 608, 651, 682, 744]}, "(ζ, ζ, 0)": {"ζ = 0": [0, 0, 0, 157, 157, 183, 183, 250, 250, 293, 303, 425, 425, 463, 518, 566, 566, 583, 583, 585, 596, 596, 647, 738], "ζ = 1/6*": [169, 201, 210, 234, 250, 254, 289, 301, 307, 352, 358, 393, 454, 490, 491, 559, 584, 588, 591, 598, 632, 666, 676, 677], "ζ = 1/4": [217, 261, 264, 274, 281, 289, 321, 330, 336, 378, 380, 394, 487, 514, 514, 584, 593, 598, 612, 615, 654, 655, 674, 699], "ζ = 1/3*": [256, 261, 263, 295, 304, 316, 320, 325, 358, 377, 377, 389, 515, 515, 522, 595, 601, 601, 618, 619, 663, 667, 682, 684], "ζ = 1/2": [227, 237, 250, 277, 284, 298, 298, 304, 350, 378, 379, 459, 464, 515, 534, 573, 584, 593, 595, 608, 608, 651, 682, 744]}, "(0, 0, ζ)": {"ζ = 0": [0, 0, 0, 157, 157, 183, 183, 250, 250, 293, 303, 425, 425, 463, 518, 566, 566, 583, 583, 585, 596, 596, 647, 738], "ζ = 3/8*": [27, 27, 44, 151, 151, 188, 188, 249, 249, 266, 331, 425, 425, 460, 520, 567, 567, 579, 583, 583, 596, 596, 655, 737], "ζ = 3/4*": [54, 54, 88, 138, 138, 196, 196, 234, 248, 248, 361, 424, 424, 453, 523, 568, 571, 571, 583, 583, 596, 596, 673, 735], "ζ = 9/8*": [79, 79, 122, 122, 128, 201, 203, 203, 247, 247, 387, 422, 422, 441, 526, 560, 575, 575, 582, 582, 595, 595, 691, 731], "ζ = 3/2": [98, 98, 105, 105, 165, 167, 205, 205, 246, 246, 401, 422, 422, 433, 528, 557, 579, 579, 579, 579, 595, 595, 699, 727]}}, "density_of_states": {"bin_width_cm-1": 40, "percent_of_modes": [0, 0, 1, 2, 3, 7, 11, 11, 6, 6, 4, 3, 7, 3, 14, 9, 7, 5, 1]}, "mean_frequency_cm-1": 438, "mean_frequency_by_element_cm-1": {"Ti": 296, "C": 608, "N": 498}, "debye_temperature_of_the_mean_frequency_K": 841, "widest_gap_cm-1": 0, "zero_point_energy_meV_per_atom": 81.5, "vibrational_free_energy_meV_per_atom": {"50 K": 82, "100 K": 81, "200 K": 77, "298 K": 67, "600 K": 2, "1000 K": -137}, "vibrational_entropy_J_per_K_mol_atoms": {"50 K": 0.2, "100 K": 1.6, "200 K": 7.0, "298 K": 12.9, "600 K": 27.1, "1000 K": 39.1}, "isochoric_heat_capacity_J_per_K_mol_atoms": {"50 K": 0.6, "100 K": 4.2, "200 K": 12.2, "298 K": 17.2, "600 K": 22.5, "1000 K": 24.0}, "isochoric_specific_heat_at_298_K_J_per_g_K": 0.57, "mean_on_site_force_constant_N_per_m": {"Ti": 269, "C": 266, "N": 210}, "rms_displacement_along_one_axis_at_298_K_Å": {"Ti": 0.051, "C": 0.056, "N": 0.058}, "rms_displacement_along_one_axis_at_0_K_Å": {"Ti": 0.036, "C": 0.049, "N": 0.05}, "rms_displacement_by_axis_at_298_K_Å": {"Ti": {"c": 0.05, "perpendicular to c": 0.052}, "C": {"c": 0.056, "perpendicular to c": 0.056}, "N": {"c": 0.057, "perpendicular to c": 0.059}}}, "ground_state": {"method": "r²SCAN", "program": "dft", "energy_above_hull_meV_per_atom": 6, "magnetic_order": "none"}, "notes_on_the_results": {"notes": ["The zone's boundary is listed only where a wave doubles the cell. The softest mode there has 85% of its kinetic energy on Ti and 15% on C, and moves the atoms mostly perpendicular to c.", "The spectrum has no gap wider than 6 cm⁻¹."]}, "run_times": {"this_property": ["r²SCAN single point (8 atoms, 1,024 k-points): 10 s on 4 vCPUs (AMD EPYC).", "r²SCAN single point, 61 runs: from 13 s (8 atoms, 1,024 k-points) to 98 s (32 atoms, 256 k-points) on 16 vCPUs, summing to 49 min.", "phonopy, phonon spectrum and thermal properties from given force constants (8 atoms): 2 s on 4 vCPUs (AMD EPYC).", "phonopy, phonon density of states from given force constants (8 atoms): 2 s on 4 vCPUs (AMD EPYC).", "phonopy, phonon dispersion from given force constants (8 atoms): 2 s on 4 vCPUs (AMD EPYC).", "Together these used 13 vCPU-hours."]}}